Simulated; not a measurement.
{"step": "AlCpI2* → AlCpI* + I*", "abbreviations": {"Cp": "cyclopentadienyl, C5H5"}, "face": "Al₃Ta(110)", "about": "Part of a network of reactions for the thermal atomic layer deposition of Al3Ta on itself. The slab was cut from the crystal at rev-vdW-DF2's lattice (a = 3.846, c = 8.550 Å), and is 8.1 Å thick, with its lowest 57% of atoms held and Al outermost. In rev-vdW-DF2 it had the lowest surface energy of 23 endings of 9 low-index faces that aren't polar, each in its smallest cell, at chemical potentials midway between those of the film's equilibria with its two neighbouring solids. In rev-vdW-DF2's tests of this slab with Cl, CO and an adatom, a finer k-mesh than the energies' moved an energy of adsorption by up to 0.01 eV (0.7%), a wider cell (where the site was the same) by 0.01 eV (0.6%), and more held layers by 0.04 eV (2.3%), where the percentages are of those energies' mean size.", "method": "Plane-wave PAW DFT in our DFT code. rev-vdW-DF2 made the structures and vibrations, from starts that learned potentials proposed, and r²SCAN+rVV10, optB88-vdW and RPBE are single points on those structures. optB88-vdW is close kin to rev-vdW-DF2, so their agreement shows little, and RPBE has no dispersion, so it binds large fragments too weakly. A star marks what is adsorbed. Each fragment is alone in its cell on a clean face, where a film that grows is crowded and rough. Energies are electronic, with no zero-point energy unless they say so. The slab is Al66Ta18, with its lowest 48 atoms held, in a cell of 1.40 nm² by 25 Å, with a dipole correction. Its k-mesh is 2×2 shifted for structures and 3×3 for energies, which are extrapolated from a Gaussian smearing of 0.2 eV. Each energy had a search for lower electronic states. rev-vdW-DF2's also tested for a magnet, and the other methods have spin only where it found one. Wavenumbers are with the slab held still, so by the reduced mass the stretch of a bond to one of its atoms is too low, by up to about half where that atom is much the lighter. Reactants and products are each at their lowest found, and apart, from runs that aren't among those timed here. Free molecules and solids were relaxed in rev-vdW-DF2 too, in cells and meshes of their own, and each method has one cutoff for them and the slab. Atoms count as bonded within 1.22 times the sum of their covalent radii plus 0.1 Å, and hollows of different stacking aren't told apart.", "search": "The learned potential PET-MAD began 18 scans and 40 guesses with the bonds half made, and refined the lowest, which it also tried at 24 other places. Another learned potential climbed from 32 copies of the lowest tops. DFT tried 3 of the lowest paths, and a lower one may exist. Moves between sites and conformers are taken to be faster than the step. One calculator jumped between all these structures, which is the likely cause of any warning on its trajectory's energy.", "known_errors": ["Against 15 barriers of small molecules on Ru, Rh, Ir and NiAl, derived from measurements (three are those of functionals that match molecular beams, one of them RPBE), the mean absolute error was 0.41 eV (46% of the mean size) in rev-vdW-DF2, 0.50 (55%) in r²SCAN+rVV10, 0.35 (39%) in optB88-vdW and 0.16 (18%) in RPBE. On average rev-vdW-DF2 put the 7 from the gas 0.56 eV (77%) too low, the 5 splittings on the surface 0.29 eV (31%) too low and the 3 recombinations 0.28 eV (22%) too high. In rev-vdW-DF2, 29 differences between them of over 0.2 eV (0.87 on average) were 58% off, and 86% had the right sign. So rev-vdW-DF2 missed our pass mark (0.2 eV and 25%, with differences under 50% off and 85% right in sign). RPBE met it. Trends between faces are barely tested. No measured case had a halogen, a precursor or a large ligand, or was on Mo or a silicide.", "In all 26 whole reactions that were checked against tabulated enthalpies (of metal halides, carbonyls and RuO₄), all four methods put the way from the gaseous precursor to the film too far uphill, by a mean 1.6 to 1.9 eV a molecule (47% to 57% of the mean size). Their spread doesn't show this error, and how it's shared among the steps is unknown.", "A random 162 steps were searched again on PET-MAD alone, about three times as hard and from another seed. In rev-vdW-DF2 its top was over 0.1 eV lower (about 14% of a typical barrier) in 24, and that much higher in 11. Only 10 of the lower ones were converged saddles that lead to the products, and those were at most 0.5 eV lower.", "As a test of the program alone, VASP made r²SCAN+rVV10 single points on the same structures for 1099 steps of smaller fragments without spin. Its barriers differed from our DFT code's by a mean 0.004 eV (0.6% of their mean size), and by at most 0.03."], "outcome": "The top is a saddle that was converged on DFT's forces, with a negative curvature along its mode. DFT relaxations from its two sides gave the structures before and after it. Those could stop at 0.05 eV/Å, so either may be a shelf and no true minimum.", "top_above_the_reactants_eV": {"rev-vdW-DF2": 0.25, "r²SCAN+rVV10": 0.28, "optB88-vdW": 0.22, "RPBE": 0.09, "range": "0.19 eV, 90% of their mean size (0.06 eV without RPBE)"}, "top_above_the_free_molecule_eV": {"rev-vdW-DF2": -2.35, "r²SCAN+rVV10": -2.3, "optB88-vdW": -2.36, "RPBE": -1.06, "range": "1.30 eV, 64% of their mean size (0.06 eV without RPBE)", "signs": "agree"}, "reaction_energy_eV": {"rev-vdW-DF2": 0.28, "r²SCAN+rVV10": 0.31, "optB88-vdW": 0.28, "RPBE": 0.09, "range": "0.22 eV, 92% of their mean size (0.03 eV without RPBE)", "signs": "agree"}, "rates": {"about": "By transition-state theory, at kT/h over the highest in free energy of the top and the two sides, with no tunnelling, diffusion or count of equivalent paths. Where two fragments meet, a constant is per site, and is to be multiplied by both coverages. The adsorbate's atoms vibrate harmonically on a rigid slab, with imaginary modes and those under 50 cm⁻¹ raised to that, which understates the entropy of what is loosely bound.", "°C": [200, 300, 400], "forward": {"rev-vdW-DF2_zero_point_change_to_the_top_eV": -0.01, "rev-vdW-DF2_prefactor_over_the_top_at_300_°C_per_s": "3.5e+12", "log10_rate_constant_per_s": {"rev-vdW-DF2": [10.0, 10.4, 10.7], "r²SCAN+rVV10": [9.7, 10.2, 10.5], "optB88-vdW": [10.3, 10.7, 11.0], "RPBE": [11.6, 11.8, 11.9], "range": [1.9, 1.6, 1.4], "range_without_RPBE": [0.6, 0.5, 0.5]}}, "backward": {"rev-vdW-DF2_zero_point_change_to_the_top_eV": 0.0, "rev-vdW-DF2_prefactor_over_the_top_at_300_°C_per_s": "1.3e+12", "log10_rate_constant_per_s": {"rev-vdW-DF2": [12.5, 12.4, 12.4], "r²SCAN+rVV10": [12.4, 12.4, 12.3], "optB88-vdW": [12.7, 12.6, 12.6], "RPBE": [12.1, 12.1, 12.1], "range": [0.6, 0.5, 0.5], "range_without_RPBE": [0.3, 0.2, 0.3]}}, "from_the_gas": {"about": "Of an ideal gas that is trapped at every collision, and then either leaves or takes this step, on 15 sites a nm².", "collisions_per_site_and_s_at_10_Pa": [4300.0, 3900.0, 3600.0], "log10_chance_per_collision": {"rev-vdW-DF2": [0.0, 0.0, 0.0], "r²SCAN+rVV10": [0.0, 0.0, 0.0], "optB88-vdW": [0.0, 0.0, 0.0], "RPBE": [0.0, 0.0, 0.0], "range": [0.0, 0.0, 0.0], "range_without_RPBE": [0.0, 0.0, 0.0]}}}, "in_rev-vdW-DF2": {"apart": {"AlCpI2*": "Al to 4 Al and 1 Ta; I to 1 Al (×2)", "AlCpI*": "Al to 4 Al and 1 Ta; I to 1 Al", "I*": "I to 2 Al"}, "along_the_path": {"before": {"eV_against_the_top_on_the_structures_mesh": -0.24, "parting_Al1–I13_Å": 2.86, "bonded": "Al to 4 Al and 1 Ta; I to 1 Al (×2)"}, "top": {"eV_against_the_top_on_the_structures_mesh": 0.0, "parting_Al1–I13_Å": 5.23, "bonded": "Al to 4 Al and 1 Ta; I to 1 Al (×2)"}, "after": {"eV_against_the_top_on_the_structures_mesh": -0.07, "parting_Al1–I13_Å": 5.99, "bonded": "Al to 4 Al and 1 Ta; I to 1 Al; I to 2 Al"}}, "at_the_top": {"bonds_to_the_slab_Å": {"Al1–Ta(s)": [2.62], "Al1–Al(s)": [2.9, 2.92, 3.06, 3.07], "I12–Al(s)": [2.83], "I13–Al(s)": [2.65]}, "own_bonds_Å": {"Al1–C2": 2.14, "C2–C4": 1.44, "C4–C6": 1.41, "C6–C8": 1.43, "Al1–C10": 2.42, "C2–C10": 1.45, "C8–C10": 1.4, "Al1–I12": 2.75}, "bader_charge_e": -1.12, "bader_charges_e": {"Al1": 1.02, "C2": -0.43, "C4": -0.14, "C6": -0.15, "C8": -0.12, "C10": -0.18, "I12": -0.71, "I13": -0.72}, "work_function_eV": {"clean": 4.01, "with_it": 4.14}, "d_band_centre_of_the_bonded_atoms_when_clean_eV": 0.47, "largest_move_of_a_slab_atom_Å": 0.18, "wavenumbers_cm-1": "18i 16 26 41 51 76 87 108 110 127 132 177 203 253 397 581 591 734 768 774 814 821 851 878 979 994 1045 1052 1098 1234 1322 1356 1397 1432 3094 3102 3118 3128 3133", "structure_Å": "Al1 0.00 0.00 1.44; C2 0.68 1.00 3.21; H3 1.05 0.16 3.79; C4 1.50 2.08 2.74; H5 2.59 2.07 2.72; C6 0.67 3.17 2.44; H7 0.99 4.16 2.11; C8 -0.68 2.80 2.72; H9 -1.55 3.46 2.64; C10 -0.68 1.49 3.22; H11 -1.55 0.95 3.60; I12 -0.97 -2.17 2.84; I13 4.62 -2.06 2.77; Ta(s) 0.02 0.14 -1.17; Al(s) -1.39 2.31 0.01; Al(s) 1.41 -2.08 -0.06; Al(s) 1.43 2.32 0.03; Al(s) -1.41 -2.11 0.05; Al(s) 4.09 -2.01 0.18"}}, "notes": ["No barrier was sought between the gas and its adsorbed state.", "In rev-vdW-DF2, optB88-vdW the top lies below the reactants or the products, so the barrier is only the rise to the higher of those."], "run_times": ["a search for a fragment's poses with the learned potential PET-MAD (97 atoms): 1,138 s on 16 vCPUs (Intel Xeon).", "a search for a step's saddles with the learned potential PET-MAD (97 atoms): 817 s on 16 vCPUs (AMD EPYC).", "rev-vdW-DF2 search for a saddle and its ends in our DFT code, with the learned potential PET-MAD choosing the steps, 2 runs (97 atoms): 675 to 793 s each on 16 vCPUs (AMD EPYC, Intel Xeon).", "rev-vdW-DF2 relaxation of a slab in our DFT code (84 atoms): 35 s on 16 vCPUs (AMD EPYC).", "rev-vdW-DF2 single point on a slab in our DFT code, with a search for lower electronic states, 3 runs (84 to 97 atoms): 18 to 275 s each on 16 vCPUs (AMD EPYC).", "r²SCAN+rVV10 single point on a slab in our DFT code, with a search for lower electronic states, 2 runs (84 to 97 atoms): 126 to 209 s each on 16 vCPUs (AMD EPYC, Intel Xeon).", "optB88-vdW single point on a slab in our DFT code, with a search for lower electronic states, 2 runs (84 to 97 atoms): 29 to 56 s each on 16 vCPUs (AMD EPYC).", "RPBE single point on a slab in our DFT code, with a search for lower electronic states, 2 runs (84 to 97 atoms): 28 to 43 s each on 16 vCPUs (AMD EPYC).", "searches for saddles and their ends with a learned potential, and not DFT (97 atoms): 30 s on one shared H100.", "rev-vdW-DF2 force constants of an adsorbate by finite differences in our DFT code, 3 runs (97 atoms): 343 to 468 s each on 16 vCPUs (AMD EPYC)."]}